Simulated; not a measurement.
{"formula": "Sc2Pt2Si", "space_group": "C2/c", "property": "relaxed structure and formation energy", "method": {"name": "r²SCAN", "program": "our DFT code", "known_error": "On alloys and other crystals with few anions or none in our tests, it missed measured formation enthalpies by 0.05 eV per atom and volumes by 1.5% on average. Its competing phases and elements may have used any of our builds. Put on one zero, their energies agreed within 0.13 meV per atom in nine of ten, but about one magnetic run in fifty ended in another state."}, "notes": ["A learned potential took the relaxation's first steps, and DFT finished it. No distortion of lower symmetry was looked for, except any that an order of spins or orbitals brings, so the crystal may be unstable against one.", "The values with spin–orbit coupling rest on a further run, with no atom moved. All the others leave it out. In our tests on six compounds, our DFT code and VASP differed by 0.01 eV per atom on average in the coupling's effect on the formation energy.", "The hull is built from a list of measured and predicted phases of these elements, in the same method. Most of those were relaxed by a learned potential and then loosely by DFT, which in a few left the potential's cell as it was.", "In our tests the cohesive energies of 22 transition metals missed by 0.4 eV per atom on average, and a compound carries its elements' errors in proportion.", "The states at the Fermi level are averaged over about 0.1 eV.", "The formation energy is relative to hcp Sc (ferromagnetic in r²SCAN, unlike the real metal; the moments lower that metal by about 40 meV per Sc atom), fcc Pt and diamond Si.", "Our list of phases has no other structure of this formula, so none was compared."], "structure": {"cell": {"a": 9.393, "b": 5.536, "c": 6.991, "beta": 107.33}, "sites": [["Sc", "8f", 0.1556, 0.1147, 0.1522], ["Pt", "8f", 0.1246, 0.3808, 0.4821], ["Si", "4e", 0, 0.7043, 0.25]], "relaxed_in": "r²SCAN", "before_relaxation": {"source": "a calculated one from the Alexandria database", "space_group": "C2/c", "cell": {"a": 9.438, "b": 5.578, "c": 6.989, "beta": 107.49}, "sites": [["Sc", "8f", 0.1555, 0.1131, 0.1517], ["Pt", "8f", 0.1243, 0.3814, 0.4806], ["Si", "4e", 0, 0.7097, 0.25]]}}, "values": {"formation_energy_eV_per_atom": -1.201, "energy_above_hull_meV_per_atom": 90, "cohesive_energy_eV_per_atom": 6.02, "band_gap_eV": 0.0, "states_at_fermi_level_per_eV_per_atom": 0.43, "unenhanced_sommerfeld_coefficient_mJ_per_K2_per_mol_of_atoms": 1.01, "density_g_per_cm3": 9.73, "volume_Å3_per_atom": 17.35, "magnetic_order": "none", "formation_energy_with_spin_orbit_eV_per_atom": -1.187, "band_gap_with_spin_orbit_eV": 0.0, "states_at_fermi_level_with_spin_orbit_per_eV_per_atom": 0.46, "dimensions_of_bonding": 3, "is_polar": false, "nearest_neighbours_Å": {"Pt–Si": 2.47, "Sc–Pt": 2.77}, "neighbours": {"Sc": "6 Pt at 2.77 to 3.02 Å, 3 Si (1 at 2.89, 1 at 2.93 and 1 at 3.14 Å) and 5 Sc at 3.31 to 3.58 Å", "Pt": "2 Si at 2.47 and 2.53 Å, 2 Pt at 2.71 and 2.76 Å and 6 Sc at 2.77 to 3.02 Å", "Si": "4 Pt (2 at 2.47 and 2 at 2.53 Å) and 6 Sc (2 at 2.89, 2 at 2.93 and 2 at 3.14 Å)"}, "lowest_mixture_of_other_formulas": [{"formula": "ScPtSi", "space_group": "Pnma", "share_of_atoms": 0.6, "formation_energy_eV_per_atom": -1.272, "structure_is_from": "the Materials Project"}, {"formula": "ScPt", "space_group": "Cmcm", "share_of_atoms": 0.4, "formation_energy_eV_per_atom": -1.32, "structure_is_from": "OQMD"}], "energy_above_that_mixture_meV_per_atom": 90}, "notes_on_the_results": {"notes": ["The ScPt in the mixture lies 15 meV per atom below a measured form, which is in space group Pm-3m (COD 1523662).", "No lower state came from starting with parallel or opposed spins."]}, "run_times": {"relaxation_and_ground_state": ["The learned potential PET-MAD, first guess at the structure, which DFT may not use (10 atoms): 14 s on 4 vCPUs (Intel Xeon).", "Our DFT code, r²SCAN single point, 2 runs (10 atoms): 10 s (192 k-points, light settings) and 15 s (72 k-points, spin-polarised) on 4 vCPUs (AMD EPYC).", "Our DFT code, r²SCAN single point, 9 runs: from 6 s (10 atoms, 192 k-points, spin-polarised, light settings) to 29 s (20 atoms, 96 k-points, spin-polarised, light settings) on 16 vCPUs, summing to 1.9 min.", "Our DFT code, r²SCAN relaxation (10 atoms, 240 k-points, 9 steps): 14 s on 16 vCPUs (AMD EPYC).", "Our DFT code, r²SCAN single point with band energies (10 atoms, 245 k-points, bands at 320 k-points): 14 s on 16 vCPUs (AMD EPYC).", "Our DFT code, r²SCAN single point with density of states (10 atoms, 108 k-points, 864-point k-mesh for the density of states): 13 s on 16 vCPUs (AMD EPYC).", "Our DFT code, r²SCAN+SOC single point with density of states (10 atoms, 108 k-points, 864-point k-mesh for the density of states): 37 s on 16 vCPUs (AMD EPYC).", "Together these used 53 vCPU-minutes."]}}